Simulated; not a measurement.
{"step": "SiF2I2* → SiFI2* + F*", "face": "C54-TiSi₂(111)", "about": "Part of a network of reactions for the thermal atomic layer deposition of TiSi2 on itself. The slab was cut from the crystal at rev-vdW-DF2's lattice (a = 4.805, b = 8.267, c = 8.541 Å), and is 6.9 Å thick, with its lowest 42% of atoms held and Si outermost. In rev-vdW-DF2 it had the lowest surface energy of 26 endings of 9 low-index faces that aren't polar, each in its smallest cell, at chemical potentials midway between those of the film's equilibria with its two neighbouring solids. In rev-vdW-DF2's tests of this slab with Cl, CO and an adatom, a finer k-mesh than the energies' moved an energy of adsorption by up to 0.01 eV (1.1%), a wider cell (where the site was the same) by 0.006 eV (0.5%), and more held layers by 0.04 eV (3.5%), where the percentages are of those energies' mean size. The film is taken to be this form of the crystal, though it may grow in another, or be amorphous.", "method": "Plane-wave PAW DFT in our DFT code. rev-vdW-DF2 made the structures and vibrations, from starts that learned potentials proposed, and r²SCAN+rVV10, optB88-vdW and RPBE are single points on those structures. optB88-vdW is close kin to rev-vdW-DF2, so their agreement shows little, and RPBE has no dispersion, so it binds large fragments too weakly. A star marks what is adsorbed. Each fragment is alone in its cell on a clean face, where a film that grows is crowded and rough. Energies are electronic, with no zero-point energy unless they say so. The slab is Ti24Si48, with its lowest 30 atoms held, in a cell of 1.36 nm² by 25 Å, with a dipole correction. Its k-mesh is 2×2 shifted for structures and 3×3 for energies, which are extrapolated from a Gaussian smearing of 0.2 eV. Each energy had a search for lower electronic states. rev-vdW-DF2's also tested for a magnet, and the other methods have spin only where it found one. Wavenumbers are with the slab held still, so by the reduced mass the stretch of a bond to one of its atoms is too low, by up to about half where that atom is much the lighter. Reactants and products are each at their lowest found, and apart, from runs that aren't among those timed here. For a metal complex that any cycle doses, a whole silane, H2, O2, O3 and N2O, that is only among the forms in which it lands from the gas. Free molecules and solids were relaxed in rev-vdW-DF2 too, in cells and meshes of their own, and each method has one cutoff for them and the slab. Atoms count as bonded within 1.22 times the sum of their covalent radii plus 0.1 Å, and hollows of different stacking aren't told apart.", "search": "The learned potential PET-MAD began 36 scans and 80 guesses with the bonds half made, and refined the lowest. Another learned potential climbed from 32 copies of the lowest tops. DFT tried 3 of the lowest paths, and a lower one may exist. Moves between sites and conformers are taken to be faster than the step. One calculator jumped between all these structures, which is the likely cause of any warning on its trajectory's energy.", "known_errors": ["Against 15 barriers of small molecules on Ru, Rh, Ir and NiAl, derived from measurements (three are those of functionals that match molecular beams, one of them RPBE), the mean absolute error was 0.41 eV (46% of the mean size) in rev-vdW-DF2, 0.50 (55%) in r²SCAN+rVV10, 0.35 (39%) in optB88-vdW and 0.16 (18%) in RPBE. On average rev-vdW-DF2 put the 7 from the gas 0.56 eV (77%) too low, the 5 splittings on the surface 0.29 eV (31%) too low and the 3 recombinations 0.28 eV (22%) too high. In rev-vdW-DF2, 29 differences between them of over 0.2 eV (0.87 on average) were 58% off, and 86% had the right sign. So rev-vdW-DF2 missed our pass mark (0.2 eV and 25%, with differences under 50% off and 85% right in sign). RPBE met it. Trends between faces are barely tested. No measured case had a halogen, a precursor or a large ligand, or was on Mo or a silicide.", "A random 162 steps were searched again on PET-MAD alone, about three times as hard and from another seed. In rev-vdW-DF2 its top was over 0.1 eV lower (about 14% of a typical barrier) in 24, and that much higher in 11. Only 10 of the lower ones were converged saddles that lead to the products, and those were at most 0.5 eV lower.", "As a test of the program alone, VASP made r²SCAN+rVV10 single points on the same structures for 1099 steps of smaller fragments without spin. Its barriers differed from our DFT code's by a mean 0.004 eV (0.6% of their mean size), and by at most 0.03."], "outcome": "On the lowest proposed path DFT couldn't converge this step's saddle, so the barrier is only an estimate, which may be too high or too low. The top is no stationary point: DFT relaxed it with its reacting coordinates held where PET-MAD's path was highest, and with springs on any other bond within the adsorbate that was about to part. Its distances from the slab were held too, as a first relaxation slid away from that point or was otherwise unsound. ", "reaction_energy_eV": {"rev-vdW-DF2": -0.59, "r²SCAN+rVV10": -0.44, "optB88-vdW": -0.51, "RPBE": -0.37, "range": "0.22 eV, 46% of their mean size (0.15 eV without RPBE)", "signs": "agree"}, "in_rev-vdW-DF2": {"apart": {"SiF2I2*": "no bond to the slab", "F*": "F to 1 Si", "SiFI2*": "Si to 1 Si and 1 Ti; I to 1 Si"}, "at_the_top": {"bonds_to_the_slab_Å": {"Si2–Si(s)": [2.33], "F3–Si(s)": [2.24], "I4–Si(s)": [2.91], "I4–Ti(s)": [3.1], "I5–Ti(s)": [3.29]}, "own_bonds_Å": {"F1–Si2": 1.6, "Si2–F3": 1.87, "Si2–I4": 3.0, "Si2–I5": 2.58}, "bader_charge_e": -0.8, "bader_charges_e": {"F1": -0.85, "Si2": 1.63, "F3": -0.83, "I4": -0.36, "I5": -0.39}, "work_function_eV": {"clean": 4.68, "with_it": 5.04}, "d_band_centre_of_the_bonded_atoms_when_clean_eV": 1.13, "largest_move_of_a_slab_atom_Å": 0.33, "wavenumbers_cm-1": "146i 4 27 34 44 48 71 84 130 145 207 275 321 394 868", "structure_Å": "F1 0.00 0.00 3.82; Si2 0.40 0.37 2.32; F3 1.41 -1.17 1.99; I4 -2.48 1.09 1.90; I5 2.39 2.01 2.40; Si(s) 0.68 -0.25 0.09; Ti(s) -3.65 1.70 -0.90; Si(s) -1.67 0.14 -0.72; Ti(s) 2.24 1.69 -0.87"}}, "notes": ["SiF2I2* is taken as it lands from the gas, with no full bond from its Si to the slab. A form with one may be much lower, and may be the one in which it lands on another face.", "In RPBE the reactant lies above the free molecule at this structure, so that method's rates here mean little."], "run_times": ["a search for a fragment's poses with the learned potential PET-MAD (77 atoms): 327 s on 16 vCPUs (AMD EPYC).", "a search for a step's saddles with the learned potential PET-MAD (77 atoms): 2,213 s on 16 vCPUs (Intel Xeon).", "rev-vdW-DF2 search for a saddle and its ends in our DFT code, with the learned potential PET-MAD choosing the steps (77 atoms): 2,961 s on 16 vCPUs (AMD EPYC).", "rev-vdW-DF2 relaxation of a slab in our DFT code (72 atoms): 25 s on 16 vCPUs (AMD EPYC).", "rev-vdW-DF2 single point on a slab in our DFT code, with a search for lower electronic states, 3 runs (72 to 77 atoms): 14 to 488 s each on 16 vCPUs (AMD EPYC, Intel Xeon).", "r²SCAN+rVV10 single point on a slab in our DFT code, with a search for lower electronic states, 2 runs (72 to 77 atoms): 85 to 105 s each on 16 vCPUs (AMD EPYC).", "optB88-vdW single point on a slab in our DFT code, with a search for lower electronic states, 2 runs (72 to 77 atoms): 27 to 165 s each on 16 vCPUs (AMD EPYC, Intel Xeon).", "RPBE single point on a slab in our DFT code, with a search for lower electronic states, 2 runs (72 to 77 atoms): 19 to 37 s each on 16 vCPUs (AMD EPYC).", "searches for saddles and their ends with a learned potential, and not DFT (77 atoms): 23 s on one shared H100.", "rev-vdW-DF2 relaxation of a held top in our DFT code, with the learned potential PET-MAD choosing the steps (77 atoms): 59 s on 16 vCPUs (AMD EPYC).", "rev-vdW-DF2 force constants of an adsorbate by finite differences in our DFT code (77 atoms): 385 s on 16 vCPUs (AMD EPYC)."]}